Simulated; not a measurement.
{"formula": "LaPdGa6", "space_group": "P4/mmm", "property": "core-level shift in X-ray photoemission", "of": {"line": "Ga 2p", "reference": "gallium, in space group 64"}, "method": {"name": "r²SCAN without spin–orbit coupling, with a core electron lifted to the Fermi level on one atom in a supercell of 32 atoms, and the valence electrons relaxed (ΔSCF). Our own script subtracts the reference crystal's result", "program": "VASP 6.6.1", "known_error": "In our tests on 43 lines of metals it missed the measured shifts by 0.3 eV on average, and Pd's and Pt's in intermetallics were about 0.6 too high."}, "notes": ["The sites of Ga are numbered as the structure lists them, and a value without a site is the mean over its atoms.", "A positive shift is a higher binding energy than the reference's. The initial-state part is from the level's depth in the ground state, and the screening part is positive where the hole is screened less well than in the reference. Satellites, vibrations and surfaces are left out.", "The level's depth is from the crystal's own cell, and the screening part from two runs of the supercell with the same settings, with the hole and without. There the hole's atom is a species of its own, and the others may have softer PAW files.", "The reference was calculated at its measured structure."], "structure": {"cell": {"a": 4.386, "c": 7.888}, "sites": [["La", "1a", 0, 0, 0], ["Pd", "1b", 0, 0, 0.5], ["Ga", "2h", 0.5, 0.5, 0.1536], ["Ga", "4i", 0, 0.5, 0.3298]], "relaxed_in": "r²SCAN", "starting_structure": "a calculated one from the Materials Project"}, "values": {"binding_energy_from_the_fermi_level_eV": 1116.42, "binding_energy_shift_eV": 0.02, "initial_state_part_eV": 0.02, "screening_part_eV": 0.0, "binding_energy_from_the_fermi_level_by_site_eV": {"Ga1": 1116.34, "Ga2": 1116.47}, "binding_energy_shift_by_site_eV": {"Ga1": -0.07, "Ga2": 0.07}, "initial_state_part_by_site_eV": {"Ga1": 0.04, "Ga2": 0.02}, "screening_part_by_site_eV": {"Ga1": -0.11, "Ga2": 0.05}, "counted_from": "the Fermi level", "reference_counted_from": "the Fermi level"}, "ground_state": {"method": "r²SCAN", "program": "our DFT code", "energy_above_hull_meV_per_atom": 0, "magnetic_order": "none"}, "run_times": {"this_property": ["VASP, r²SCAN ground state with its core levels, 2 runs: 2.0 min (4 atoms, 2,700 k-points) and 2.1 min (8 atoms, 576 k-points) on 16 vCPUs (AMD EPYC).", "VASP, r²SCAN ΔSCF core-level binding energy from a ground state and a core-hole run, 3 runs (32 atoms, 36 k-points): 2.7 to 6.7 min each on 16 vCPUs (AMD EPYC), summing to 15 min.", "Together these used 5.2 vCPU-hours.", "Its runs, timed or not, include those on its reference."]}}